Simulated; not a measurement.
{"material": "amorphous GaNbO₄ on 4H-SiC", "family": "amorphous insulators on GaN and silicon carbide", "design": {"channel": "4H-SiC", "host": "Nb", "guest": "Ga", "share": 0.5, "nitrogen": 0}, "what": "one periodic stack of amorphous GaNbO₄ and 4H-SiC(0001), with two interfaces", "formula": "Ga17Nb17C120H24O80Si120", "method": "Quenched from the melt with the learned potential PET-MAD, and partly relaxed in r²SCAN with the channel's inner planes held. The barriers use this stack's line-up, HSE06 edges for the channel, and dielectric-dependent PBE0 edges for the vibrating glass. The channel is two mirrored halves, whose backs are capped with hydrogen and face each other across a gap.", "check_against_measurements": {"summary": "Barriers for holes were compared with 18 photoemission values from three groups, mostly of simple oxides on GaN. A change of insulator within one group's values was 0.63 eV off, against 1.03 eV for predicting no change, but among the metal oxides alone it was hardly better than predicting no change. Barriers for electrons failed the same check (1.6 eV off, no better than no change), and oxynitrides, the interface's own dipole and the other properties are unchecked.", "properties": {"barrier for holes": {"bar": "missed, with an error in a change of 0.63 eV, where 0.5 was allowed and predicting no change gives 1.03", "least_change_taken_as_resolved": "0.65 eV"}}, "failed": {"barrier for electrons": "an error in a change of 1.63 eV, against a bar of 0.50 and 1.60 for predicting no change"}}, "known_limit": "Against 12 measured cases on GaN and SiC, ten of this method's conduction edges were within about 0.8 eV, as often high as low. MgO's was about 3 eV too low, and that of an oxide of Al and Ti 1.5 eV too high. So a change in the barrier for electrons between insulators was no better than predicting none.", "caveats": ["By our own rule, a cell is partly crystallised if its cations' strongest Bragg peak is over half a perfect crystal's. Glassy ones have 0.15 to 0.4 of it, and some lie between.", "The hybrid's gaps of these glasses can miss those of real films by about 2 eV either way. Silica's is 9.9 eV against a measured 8.9 (Afanas'ev and Stesmans, 2000), and MgO's barriers on GaN are 2.3 eV for holes and 0.1 for electrons, against a measured 1.2 and 2.8 (Supardan and colleagues, 2019)."], "quench_ps": 14.4, "partly_crystallised": false, "strongest_bragg_peak_of_the_cations": 0.375, "barriers_ev": {"electrons": -0.181, "holes": 2.676}, "r2scan_gap_at_one_k_point_ev": 1.124, "largest_force_left_ev_angstrom": 0.315, "structure_from_learned_potential": {"lattice_angstrom": [[9.228, 5.328, 0.0], [-9.228, 5.328, 0.0], [0.0, 0.0, 48.122]], "sites_fractional": [["Si", 0.9965, 0.5009, 0.5687], ["Si", 0.1664, 0.8328, 0.569], ["Si", 0.9974, 0.0008, 0.5686], ["Si", 0.1658, 0.3334, 0.5685], ["Si", 0.3296, 0.6663, 0.5689], ["Si", 0.3251, 0.1653, 0.5698], ["Si", 0.4976, 0.5045, 0.5702], ["Si", 0.6657, 0.8325, 0.5704], ["Si", 0.4976, 0.0042, 0.5685], ["Si", 0.6658, 0.3346, 0.5683], ["Si", 0.8304, 0.6659, 0.5687], ["Si", 0.8259, 0.1622, 0.5704], ["C", 0.1642, 0.6656, 0.5557], ["C", 0.3306, 0.0011, 0.5561], ["C", 0.1625, 0.1668, 0.5552], ["C", 0.3316, 0.5013, 0.5558], ["C", 0.4984, 0.8348, 0.5574], ["C", 0.4967, 0.3345, 0.5577], ["C", 0.6646, 0.6671, 0.5563], ["C", 0.8298, 0.9991, 0.5564], ["C", 0.665, 0.168, 0.5556], ["C", 0.831, 0.5004, 0.5554], ["C", 0.9987, 0.8333, 0.5567], ["C", 0.9957, 0.3315, 0.5575], ["Si", 0.1663, 0.6664, 0.5169], ["Si", 0.3328, 0.0003, 0.5171], ["Si", 0.166, 0.1667, 0.5168], ["Si", 0.3332, 0.5002, 0.517], ["Si", 0.4999, 0.8336, 0.5176], ["Si", 0.4992, 0.3336, 0.5177], ["Si", 0.6662, 0.6668, 0.5173], ["Si", 0.8325, 0.9999, 0.5173], ["Si", 0.6666, 0.1669, 0.5169], ["Si", 0.8329, 0.5001, 0.5167], ["Si", 0.9998, 0.8333, 0.5173], ["Si", 0.9989, 0.3326, 0.5176], ["C", 0.1667, 0.5, 0.5042], ["C", 0.3333, 0.8333, 0.5042], ["C", 0.1667, 1.0, 0.5042], ["C", 0.3333, 0.3333, 0.5042], ["C", 0.5, 0.6667, 0.5042], ["C", 0.5, 0.1667, 0.5042], ["C", 0.6667, 0.5, 0.5042], ["C", 0.8333, 0.8333, 0.5042], ["C", 0.6667, 1.0, 0.5042], ["C", 0.8333, 0.3333, 0.5042], ["C", 0.0, 0.6667, 0.5042], ["C", 0.0, 0.1667, 0.5042], ["Si", 0.1667, 0.5, 0.4648], ["Si", 0.3333, 0.8333, 0.4648], ["Si", 0.1667, 1.0, 0.4648], ["Si", 0.3333, 0.3333, 0.4648], ["Si", 0.5, 0.6667, 0.4648], ["Si", 0.5, 0.1667, 0.4648], ["Si", 0.6667, 0.5, 0.4648], ["Si", 0.8333, 0.8333, 0.4648], ["Si", 0.6667, 1.0, 0.4648], ["Si", 0.8333, 0.3333, 0.4648], ["Si", 0.0, 0.6667, 0.4648], ["Si", 0.0, 0.1667, 0.4648], ["C", 0.1667, 0.6667, 0.4517], ["C", 0.3333, 0.0, 0.4517], ["C", 0.1667, 0.1667, 0.4517], ["C", 0.3333, 0.5, 0.4517], ["C", 0.5, 0.8333, 0.4517], ["C", 0.5, 0.3333, 0.4517], ["C", 0.6667, 0.6667, 0.4517], ["C", 0.8333, 0.0, 0.4517], ["C", 0.6667, 0.1667, 0.4517], ["C", 0.8333, 0.5, 0.4517], ["C", 0.0, 0.8333, 0.4517], ["C", 0.0, 0.3333, 0.4517], ["Si", 0.1667, 0.6667, 0.4125], ["Si", 0.3333, 0.0, 0.4125], ["Si", 0.1667, 0.1667, 0.4125], ["Si", 0.3333, 0.5, 0.4125], ["Si", 0.5, 0.8333, 0.4125], ["Si", 0.5, 0.3333, 0.4125], ["Si", 0.6667, 0.6667, 0.4125], ["Si", 0.8333, 0.0, 0.4125], ["Si", 0.6667, 0.1667, 0.4125], ["Si", 0.8333, 0.5, 0.4125], ["Si", 0.0, 0.8333, 0.4125], ["Si", 0.0, 0.3333, 0.4125], ["C", 1.0, 0.5, 0.3995], ["C", 0.1667, 0.8333, 0.3995], ["C", 0.0, 0.0, 0.3995], ["C", 0.1667, 0.3333, 0.3995], ["C", 0.3333, 0.6667, 0.3995], ["C", 0.3333, 0.1667, 0.3995], ["C", 0.5, 0.5, 0.3995], ["C", 0.6667, 0.8333, 0.3995], ["C", 0.5, 1.0, 0.3995], ["C", 0.6667, 0.3333, 0.3995], ["C", 0.8333, 0.6667, 0.3995], ["C", 0.8333, 0.1667, 0.3995], ["Si", 1.0, 0.5, 0.3602], ["Si", 0.1667, 0.8333, 0.3602], ["Si", 0.0, 0.0, 0.3602], ["Si", 0.1667, 0.3333, 0.3602], ["Si", 0.3333, 0.6667, 0.3602], ["Si", 0.3333, 0.1667, 0.3602], ["Si", 0.5, 0.5, 0.3602], ["Si", 0.6667, 0.8333, 0.3602], ["Si", 0.5, 1.0, 0.3602], ["Si", 0.6667, 0.3333, 0.3602], ["Si", 0.8333, 0.6667, 0.3602], ["Si", 0.8333, 0.1667, 0.3602], ["C", 0.1667, 0.6667, 0.3471], ["C", 0.3333, 0.0, 0.3471], ["C", 0.1667, 0.1667, 0.3471], ["C", 0.3333, 0.5, 0.3471], ["C", 0.5, 0.8333, 0.3471], ["C", 0.5, 0.3333, 0.3471], ["C", 0.6667, 0.6667, 0.3471], ["C", 0.8333, 0.0, 0.3471], ["C", 0.6667, 0.1667, 0.3471], ["C", 0.8333, 0.5, 0.3471], ["C", 0.0, 0.8333, 0.3471], ["C", 0.0, 0.3333, 0.3471], ["H", 0.1667, 0.6667, 0.3248], ["H", 0.3333, 0.0, 0.3248], ["H", 0.1667, 0.1667, 0.3248], ["H", 0.3333, 0.5, 0.3248], ["H", 0.5, 0.8333, 0.3248], ["H", 0.5, 0.3333, 0.3248], ["H", 0.6667, 0.6667, 0.3248], ["H", 0.8333, 0.0, 0.3248], ["H", 0.6667, 0.1667, 0.3248], ["H", 0.8333, 0.5, 0.3248], ["H", 0.0, 0.8333, 0.3248], ["H", 0.0, 0.3333, 0.3248], ["Si", 0.0043, 0.5031, 0.9997], ["Si", 0.168, 0.8357, 0.9997], ["Si", 0.9997, 0.0011, 0.0004], ["Si", 0.1704, 0.3346, 0.9999], ["Si", 0.3344, 0.6706, 0.9993], ["Si", 0.3373, 0.1699, 0.0002], ["Si", 0.5017, 0.5015, 0.9992], ["Si", 0.6681, 0.8351, 0.999], ["Si", 0.5034, 0.0033, 0.9996], ["Si", 0.6717, 0.3368, 0.9993], ["Si", 0.834, 0.6672, 0.9998], ["Si", 0.8377, 0.1697, 0.9995], ["C", 0.1688, 0.6697, 0.0129], ["C", 0.3355, 0.0029, 0.0132], ["C", 0.1688, 0.1672, 0.013], ["C", 0.3353, 0.503, 0.0122], ["C", 0.5019, 0.8351, 0.0124], ["C", 0.5033, 0.3356, 0.0127], ["C", 0.6672, 0.6676, 0.0127], ["C", 0.8341, 0.0023, 0.0131], ["C", 0.6711, 0.17, 0.0124], ["C", 0.8362, 0.5026, 0.013], ["C", 0.0, 0.8343, 0.0126], ["C", 0.0038, 0.3352, 0.013], ["Si", 0.1671, 0.6672, 0.0521], ["Si", 0.3336, 0.0006, 0.0522], ["Si", 0.1669, 0.1665, 0.0523], ["Si", 0.3337, 0.5008, 0.0519], ["Si", 0.5003, 0.8335, 0.0519], ["Si", 0.5008, 0.3337, 0.0521], ["Si", 0.6666, 0.6667, 0.052], ["Si", 0.8332, 0.0004, 0.0522], ["Si", 0.6676, 0.1673, 0.0519], ["Si", 0.8337, 0.5005, 0.0521], ["Si", 0.9998, 0.8333, 0.0521], ["Si", 0.0006, 0.3335, 0.0521], ["C", 0.1667, 0.5, 0.0653], ["C", 0.3333, 0.8333, 0.0653], ["C", 0.1667, 1.0, 0.0653], ["C", 0.3333, 0.3333, 0.0653], ["C", 0.5, 0.6667, 0.0653], ["C", 0.5, 0.1667, 0.0653], ["C", 0.6667, 0.5, 0.0653], ["C", 0.8333, 0.8333, 0.0653], ["C", 0.6667, 1.0, 0.0653], ["C", 0.8333, 0.3333, 0.0653], ["C", 0.0, 0.6667, 0.0653], ["C", 0.0, 0.1667, 0.0653], ["Si", 0.1667, 0.5, 0.1046], ["Si", 0.3333, 0.8333, 0.1046], ["Si", 0.1667, 1.0, 0.1046], ["Si", 0.3333, 0.3333, 0.1046], ["Si", 0.5, 0.6667, 0.1046], ["Si", 0.5, 0.1667, 0.1046], ["Si", 0.6667, 0.5, 0.1046], ["Si", 0.8333, 0.8333, 0.1046], ["Si", 0.6667, 1.0, 0.1046], ["Si", 0.8333, 0.3333, 0.1046], ["Si", 0.0, 0.6667, 0.1046], ["Si", 0.0, 0.1667, 0.1046], ["C", 0.1667, 0.6667, 0.1177], ["C", 0.3333, 0.0, 0.1177], ["C", 0.1667, 0.1667, 0.1177], ["C", 0.3333, 0.5, 0.1177], ["C", 0.5, 0.8333, 0.1177], ["C", 0.5, 0.3333, 0.1177], ["C", 0.6667, 0.6667, 0.1177], ["C", 0.8333, 0.0, 0.1177], ["C", 0.6667, 0.1667, 0.1177], ["C", 0.8333, 0.5, 0.1177], ["C", 0.0, 0.8333, 0.1177], ["C", 0.0, 0.3333, 0.1177], ["Si", 0.1667, 0.6667, 0.157], ["Si", 0.3333, 0.0, 0.157], ["Si", 0.1667, 0.1667, 0.157], ["Si", 0.3333, 0.5, 0.157], ["Si", 0.5, 0.8333, 0.157], ["Si", 0.5, 0.3333, 0.157], ["Si", 0.6667, 0.6667, 0.157], ["Si", 0.8333, 0.0, 0.157], ["Si", 0.6667, 0.1667, 0.157], ["Si", 0.8333, 0.5, 0.157], ["Si", 0.0, 0.8333, 0.157], ["Si", 0.0, 0.3333, 0.157], ["C", 1.0, 0.5, 0.1699], ["C", 0.1667, 0.8333, 0.1699], ["C", 0.0, 0.0, 0.1699], ["C", 0.1667, 0.3333, 0.1699], ["C", 0.3333, 0.6667, 0.1699], ["C", 0.3333, 0.1667, 0.1699], ["C", 0.5, 0.5, 0.1699], ["C", 0.6667, 0.8333, 0.1699], ["C", 0.5, 1.0, 0.1699], ["C", 0.6667, 0.3333, 0.1699], ["C", 0.8333, 0.6667, 0.1699], ["C", 0.8333, 0.1667, 0.1699], ["Si", 1.0, 0.5, 0.2093], ["Si", 0.1667, 0.8333, 0.2093], ["Si", 0.0, 0.0, 0.2093], ["Si", 0.1667, 0.3333, 0.2093], ["Si", 0.3333, 0.6667, 0.2093], ["Si", 0.3333, 0.1667, 0.2093], ["Si", 0.5, 0.5, 0.2093], ["Si", 0.6667, 0.8333, 0.2093], ["Si", 0.5, 1.0, 0.2093], ["Si", 0.6667, 0.3333, 0.2093], ["Si", 0.8333, 0.6667, 0.2093], ["Si", 0.8333, 0.1667, 0.2093], ["C", 0.1667, 0.6667, 0.2224], ["C", 0.3333, 0.0, 0.2224], ["C", 0.1667, 0.1667, 0.2224], ["C", 0.3333, 0.5, 0.2224], ["C", 0.5, 0.8333, 0.2224], ["C", 0.5, 0.3333, 0.2224], ["C", 0.6667, 0.6667, 0.2224], ["C", 0.8333, 0.0, 0.2224], ["C", 0.6667, 0.1667, 0.2224], ["C", 0.8333, 0.5, 0.2224], ["C", 0.0, 0.8333, 0.2224], ["C", 0.0, 0.3333, 0.2224], ["H", 0.1667, 0.6667, 0.2446], ["H", 0.3333, 0.0, 0.2446], ["H", 0.1667, 0.1667, 0.2446], ["H", 0.3333, 0.5, 0.2446], ["H", 0.5, 0.8333, 0.2446], ["H", 0.5, 0.3333, 0.2446], ["H", 0.6667, 0.6667, 0.2446], ["H", 0.8333, 0.0, 0.2446], ["H", 0.6667, 0.1667, 0.2446], ["H", 0.8333, 0.5, 0.2446], ["H", 0.0, 0.8333, 0.2446], ["H", 0.0, 0.3333, 0.2446], ["O", 0.0096, 0.5034, 0.9663], ["Ga", 0.7232, 0.4418, 0.7466], ["Nb", 0.8202, 0.1668, 0.758], ["O", 0.1771, 0.3207, 0.9658], ["Nb", 0.0579, 0.0565, 0.891], ["O", 0.2427, 0.6241, 0.7352], ["Ga", 0.3383, 0.3339, 0.9417], ["O", 0.1981, 0.5413, 0.6477], ["O", 0.1813, 0.3387, 0.6025], ["O", 0.0225, 0.2987, 0.7529], ["O", 0.9086, 0.6045, 0.7549], ["O", 0.2956, 0.325, 0.6484], ["O", 0.178, 0.1751, 0.9223], ["Ga", 0.6658, 0.6949, 0.6357], ["O", 0.5079, 0.9159, 0.7046], ["O", 0.1529, 0.9585, 0.884], ["O", 0.6802, 0.3374, 0.6027], ["O", 0.3354, 0.9065, 0.9199], ["Ga", 0.6888, 0.4942, 0.9421], ["O", 0.1761, 0.8465, 0.966], ["O", 0.2798, 0.5421, 0.8591], ["Nb", 0.6686, 0.0791, 0.6933], ["O", 0.5622, 0.4405, 0.7586], ["Ga", 0.3377, 0.0054, 0.9514], ["O", 0.3132, 0.4684, 0.9141], ["O", 0.7066, 0.5503, 0.6497], ["O", 0.5078, 0.676, 0.7159], ["O", 0.9518, 0.9479, 0.8559], ["O", 0.1003, 0.7942, 0.7068], ["Nb", 0.2109, 0.9381, 0.7324], ["O", 0.6855, 0.068, 0.6534], ["O", 0.4917, 0.522, 0.8147], ["Ga", 0.9337, 0.7621, 0.7775], ["O", 0.9953, 0.4691, 0.7047], ["O", 0.9299, 0.6661, 0.8715], ["O", 0.4872, 0.1854, 0.6516], ["O", 0.1786, 0.8239, 0.6025], ["O", 0.3413, 0.8893, 0.7473], ["O", 0.9703, 0.7655, 0.8136], ["Ga", 0.8208, 0.8342, 0.946], ["O", 0.9958, 0.0076, 0.6025], ["O", 0.1882, 0.0504, 0.6585], ["Ga", 0.6668, 0.4038, 0.6793], ["O", 0.4812, 0.6094, 0.6551], ["O", 0.2252, 0.8649, 0.8396], ["O", 0.9862, 0.4232, 0.871], ["O", 0.4976, 0.0081, 0.9661], ["O", 0.8545, 0.1825, 0.9649], ["O", 0.3016, 0.1075, 0.7125], ["Nb", 0.4517, 0.7866, 0.7381], ["O", 0.7979, 0.1426, 0.6041], ["Nb", 0.2092, 0.7227, 0.6332], ["Nb", 0.1446, 0.1399, 0.6309], ["Nb", 0.6168, 0.1709, 0.6296], ["O", 0.017, 0.6623, 0.6498], ["Nb", 0.1271, 0.4395, 0.7238], ["O", 0.9971, 0.3032, 0.9202], ["O", 0.9916, 0.1532, 0.6447], ["O", 0.3181, 0.6567, 0.6032], ["O", 0.6881, 0.3474, 0.9651], ["O", 0.8091, 0.0928, 0.7932], ["O", 0.6747, 0.8314, 0.6042], ["O", 0.4978, 0.4877, 0.9652], ["Ga", 0.9548, 0.5439, 0.8935], ["O", 0.5116, 0.0371, 0.8085], ["O", 0.7409, 0.2839, 0.7565], ["O", 0.4805, 0.7476, 0.91], ["Nb", 0.1398, 0.412, 0.8857], ["Ga", 0.4439, 0.5271, 0.6913], ["O", 0.514, 0.4059, 0.9185], ["Nb", 0.8575, 0.5327, 0.6296], ["Ga", 0.0152, 0.1701, 0.9444], ["Nb", 0.3203, 0.4915, 0.6299], ["O", 0.5704, 0.6121, 0.8689], ["O", 0.5129, 0.8036, 0.8265], ["Ga", 0.3487, 0.1906, 0.6775], ["O", 0.7483, 0.7382, 0.7773], ["O", 0.7149, 0.6749, 0.9211], ["Ga", 0.8159, 0.007, 0.6294], ["O", 0.9871, 0.5122, 0.6026], ["O", 0.5121, 0.0332, 0.8688], ["O", 0.9007, 0.9765, 0.9167], ["O", 0.2972, 0.1565, 0.6027], ["O", 0.3448, 0.856, 0.6523], ["O", 0.827, 0.6694, 0.9653], ["O", 0.7831, 0.8614, 0.6529], ["Nb", 0.3178, 0.7314, 0.9282], ["O", 0.8227, 0.6527, 0.6027], ["O", 0.6347, 0.2264, 0.6988], ["Nb", 0.4241, 0.9292, 0.8407], ["Nb", 0.5268, 0.5912, 0.9056], ["O", 0.2473, 0.4097, 0.7011], ["Ga", 0.6158, 0.9495, 0.7982], ["Nb", 0.561, 0.5875, 0.7799], ["O", 0.0725, 0.9198, 0.7582], ["Nb", 0.0311, 0.8281, 0.8502], ["O", 0.5043, 0.0313, 0.6024], ["O", 0.3306, 0.6756, 0.9649], ["O", 0.4862, 0.3793, 0.6889], ["O", 0.8202, 0.4524, 0.9202], ["O", 0.3428, 0.1722, 0.9649], ["O", 0.8138, 0.1074, 0.7187], ["Ga", 0.9617, 0.6165, 0.7163], ["O", 0.9867, 0.0003, 0.966], ["O", 0.7761, 0.3568, 0.6515], ["O", 0.6745, 0.8371, 0.9654], ["O", 0.1487, 0.6088, 0.9077], ["Ga", 0.8833, 0.3538, 0.9443], ["O", 0.6162, 0.9429, 0.7585], ["O", 0.7652, 0.5181, 0.7097], ["Ga", 0.4533, 0.6186, 0.842], ["O", 0.4923, 0.5264, 0.604], ["O", 0.1132, 0.2369, 0.8714], ["O", 0.4469, 0.6661, 0.7699]]}, "structure_after_r2scan": {"lattice_angstrom": [[9.228, 5.328, 0.0], [-9.228, 5.328, 0.0], [0.0, 0.0, 48.122]], "sites_fractional": [["Si", 0.9978, 0.5004, 0.5687], ["Si", 0.1665, 0.832, 0.5692], ["Si", 0.9979, 0.0, 0.5688], ["Si", 0.1666, 0.3328, 0.5691], ["Si", 0.3303, 0.666, 0.5692], ["Si", 0.3258, 0.1639, 0.5701], ["Si", 0.5, 0.5049, 0.5706], ["Si", 0.6669, 0.8335, 0.5699], ["Si", 0.4975, 0.0014, 0.5681], ["Si", 0.667, 0.3324, 0.5686], ["Si", 0.8294, 0.6637, 0.5695], ["Si", 0.8275, 0.1619, 0.5701], ["C", 0.1651, 0.6654, 0.5559], ["C", 0.3308, 0.0002, 0.5562], ["C", 0.1636, 0.1664, 0.5557], ["C", 0.3328, 0.5007, 0.5565], ["C", 0.4984, 0.8332, 0.5572], ["C", 0.498, 0.334, 0.5585], ["C", 0.6656, 0.6668, 0.5565], ["C", 0.8314, 0.9994, 0.5562], ["C", 0.6653, 0.1664, 0.5556], ["C", 0.8315, 0.4995, 0.5558], ["C", 0.9981, 0.8315, 0.5573], ["C", 0.9971, 0.3314, 0.5577], ["Si", 0.1665, 0.6664, 0.5169], ["Si", 0.3327, 0.0001, 0.5171], ["Si", 0.166, 0.1666, 0.5169], ["Si", 0.3335, 0.5001, 0.5172], ["Si", 0.4997, 0.8331, 0.5174], ["Si", 0.4994, 0.3336, 0.5178], ["Si", 0.6664, 0.6666, 0.5173], ["Si", 0.8329, 1.0, 0.5172], ["Si", 0.6667, 0.1667, 0.5168], ["Si", 0.8329, 0.5, 0.5169], ["Si", 0.9995, 0.8328, 0.5175], ["Si", 0.9992, 0.3325, 0.5176], ["C", 0.1667, 0.5, 0.5042], ["C", 0.3333, 0.8333, 0.5042], ["C", 0.1667, 1.0, 0.5042], ["C", 0.3333, 0.3333, 0.5042], ["C", 0.5, 0.6667, 0.5042], ["C", 0.5, 0.1667, 0.5042], ["C", 0.6667, 0.5, 0.5042], ["C", 0.8333, 0.8333, 0.5042], ["C", 0.6667, 1.0, 0.5042], ["C", 0.8333, 0.3333, 0.5042], ["C", 0.0, 0.6667, 0.5042], ["C", 0.0, 0.1667, 0.5042], ["Si", 0.1667, 0.5, 0.4648], ["Si", 0.3333, 0.8333, 0.4648], ["Si", 0.1667, 1.0, 0.4648], ["Si", 0.3333, 0.3333, 0.4648], ["Si", 0.5, 0.6667, 0.4648], ["Si", 0.5, 0.1667, 0.4648], ["Si", 0.6667, 0.5, 0.4648], ["Si", 0.8333, 0.8333, 0.4648], ["Si", 0.6667, 1.0, 0.4648], ["Si", 0.8333, 0.3333, 0.4648], ["Si", 0.0, 0.6667, 0.4648], ["Si", 0.0, 0.1667, 0.4648], ["C", 0.1667, 0.6667, 0.4517], ["C", 0.3333, 0.0, 0.4517], ["C", 0.1667, 0.1667, 0.4517], ["C", 0.3333, 0.5, 0.4517], ["C", 0.5, 0.8333, 0.4517], ["C", 0.5, 0.3333, 0.4517], ["C", 0.6667, 0.6667, 0.4517], ["C", 0.8333, 0.0, 0.4517], ["C", 0.6667, 0.1667, 0.4517], ["C", 0.8333, 0.5, 0.4517], ["C", 0.0, 0.8333, 0.4517], ["C", 0.0, 0.3333, 0.4517], ["Si", 0.1667, 0.6667, 0.4125], ["Si", 0.3333, 0.0, 0.4125], ["Si", 0.1667, 0.1667, 0.4125], ["Si", 0.3333, 0.5, 0.4125], ["Si", 0.5, 0.8333, 0.4125], ["Si", 0.5, 0.3333, 0.4125], ["Si", 0.6667, 0.6667, 0.4125], ["Si", 0.8333, 0.0, 0.4125], ["Si", 0.6667, 0.1667, 0.4125], ["Si", 0.8333, 0.5, 0.4125], ["Si", 0.0, 0.8333, 0.4125], ["Si", 0.0, 0.3333, 0.4125], ["C", 1.0, 0.5, 0.3995], ["C", 0.1667, 0.8333, 0.3995], ["C", 0.0, 0.0, 0.3995], ["C", 0.1667, 0.3333, 0.3995], ["C", 0.3333, 0.6667, 0.3995], ["C", 0.3333, 0.1667, 0.3995], ["C", 0.5, 0.5, 0.3995], ["C", 0.6667, 0.8333, 0.3995], ["C", 0.5, 1.0, 0.3995], ["C", 0.6667, 0.3333, 0.3995], ["C", 0.8333, 0.6667, 0.3995], ["C", 0.8333, 0.1667, 0.3995], ["Si", 1.0, 0.5, 0.3602], ["Si", 0.1667, 0.8333, 0.3602], ["Si", 0.0, 0.0, 0.3602], ["Si", 0.1667, 0.3333, 0.3602], ["Si", 0.3333, 0.6667, 0.3602], ["Si", 0.3333, 0.1667, 0.3602], ["Si", 0.5, 0.5, 0.3602], ["Si", 0.6667, 0.8333, 0.3602], ["Si", 0.5, 1.0, 0.3602], ["Si", 0.6667, 0.3333, 0.3602], ["Si", 0.8333, 0.6667, 0.3602], ["Si", 0.8333, 0.1667, 0.3602], ["C", 0.1667, 0.6667, 0.3471], ["C", 0.3333, 0.0, 0.3471], ["C", 0.1667, 0.1667, 0.3471], ["C", 0.3333, 0.5, 0.3471], ["C", 0.5, 0.8333, 0.3471], ["C", 0.5, 0.3333, 0.3471], ["C", 0.6667, 0.6667, 0.3471], ["C", 0.8333, 0.0, 0.3471], ["C", 0.6667, 0.1667, 0.3471], ["C", 0.8333, 0.5, 0.3471], ["C", 0.0, 0.8333, 0.3471], ["C", 0.0, 0.3333, 0.3471], ["H", 0.1667, 0.6667, 0.3248], ["H", 0.3333, 0.0, 0.3248], ["H", 0.1667, 0.1667, 0.3248], ["H", 0.3333, 0.5, 0.3248], ["H", 0.5, 0.8333, 0.3248], ["H", 0.5, 0.3333, 0.3248], ["H", 0.6667, 0.6667, 0.3248], ["H", 0.8333, 0.0, 0.3248], ["H", 0.6667, 0.1667, 0.3248], ["H", 0.8333, 0.5, 0.3248], ["H", 0.0, 0.8333, 0.3248], ["H", 0.0, 0.3333, 0.3248], ["Si", 0.0034, 0.5004, 0.9999], ["Si", 0.1667, 0.8341, 0.0], ["Si", 0.9982, 0.9986, 0.0006], ["Si", 0.17, 0.3323, 0.0006], ["Si", 0.3342, 0.6684, 0.9995], ["Si", 0.3363, 0.1657, 0.0003], ["Si", 0.5015, 0.4983, 0.9996], ["Si", 0.6676, 0.8326, 0.9993], ["Si", 0.5034, 0.0021, 0.0003], ["Si", 0.671, 0.3341, 0.0], ["Si", 0.8334, 0.6649, 0.0002], ["Si", 0.8368, 0.1673, 0.0003], ["C", 0.1684, 0.6678, 0.0128], ["C", 0.3348, 0.0002, 0.0135], ["C", 0.1682, 0.1646, 0.013], ["C", 0.3353, 0.5012, 0.0122], ["C", 0.5015, 0.8334, 0.0124], ["C", 0.5023, 0.3324, 0.0129], ["C", 0.6667, 0.6653, 0.0129], ["C", 0.8331, 0.9999, 0.0133], ["C", 0.6707, 0.168, 0.0129], ["C", 0.836, 0.5007, 0.0132], ["C", 0.9992, 0.8325, 0.0128], ["C", 0.0036, 0.3333, 0.0132], ["Si", 0.167, 0.6669, 0.052], ["Si", 0.3335, 0.0001, 0.0523], ["Si", 0.1667, 0.1658, 0.0523], ["Si", 0.3337, 0.5005, 0.052], ["Si", 0.5002, 0.8331, 0.0519], ["Si", 0.5006, 0.333, 0.0522], ["Si", 0.6663, 0.6662, 0.052], ["Si", 0.8329, 1.0, 0.0523], ["Si", 0.6675, 0.167, 0.0522], ["Si", 0.8337, 0.5002, 0.0522], ["Si", 0.9996, 0.833, 0.0522], ["Si", 0.0007, 0.3332, 0.0523], ["C", 0.1667, 0.5, 0.0653], ["C", 0.3333, 0.8333, 0.0653], ["C", 0.1667, 1.0, 0.0653], ["C", 0.3333, 0.3333, 0.0653], ["C", 0.5, 0.6667, 0.0653], ["C", 0.5, 0.1667, 0.0653], ["C", 0.6667, 0.5, 0.0653], ["C", 0.8333, 0.8333, 0.0653], ["C", 0.6667, 1.0, 0.0653], ["C", 0.8333, 0.3333, 0.0653], ["C", 0.0, 0.6667, 0.0653], ["C", 0.0, 0.1667, 0.0653], ["Si", 0.1667, 0.5, 0.1046], ["Si", 0.3333, 0.8333, 0.1046], ["Si", 0.1667, 1.0, 0.1046], ["Si", 0.3333, 0.3333, 0.1046], ["Si", 0.5, 0.6667, 0.1046], ["Si", 0.5, 0.1667, 0.1046], ["Si", 0.6667, 0.5, 0.1046], ["Si", 0.8333, 0.8333, 0.1046], ["Si", 0.6667, 1.0, 0.1046], ["Si", 0.8333, 0.3333, 0.1046], ["Si", 0.0, 0.6667, 0.1046], ["Si", 0.0, 0.1667, 0.1046], ["C", 0.1667, 0.6667, 0.1177], ["C", 0.3333, 0.0, 0.1177], ["C", 0.1667, 0.1667, 0.1177], ["C", 0.3333, 0.5, 0.1177], ["C", 0.5, 0.8333, 0.1177], ["C", 0.5, 0.3333, 0.1177], ["C", 0.6667, 0.6667, 0.1177], ["C", 0.8333, 0.0, 0.1177], ["C", 0.6667, 0.1667, 0.1177], ["C", 0.8333, 0.5, 0.1177], ["C", 0.0, 0.8333, 0.1177], ["C", 0.0, 0.3333, 0.1177], ["Si", 0.1667, 0.6667, 0.157], ["Si", 0.3333, 0.0, 0.157], ["Si", 0.1667, 0.1667, 0.157], ["Si", 0.3333, 0.5, 0.157], ["Si", 0.5, 0.8333, 0.157], ["Si", 0.5, 0.3333, 0.157], ["Si", 0.6667, 0.6667, 0.157], ["Si", 0.8333, 0.0, 0.157], ["Si", 0.6667, 0.1667, 0.157], ["Si", 0.8333, 0.5, 0.157], ["Si", 0.0, 0.8333, 0.157], ["Si", 0.0, 0.3333, 0.157], ["C", 1.0, 0.5, 0.1699], ["C", 0.1667, 0.8333, 0.1699], ["C", 0.0, 0.0, 0.1699], ["C", 0.1667, 0.3333, 0.1699], ["C", 0.3333, 0.6667, 0.1699], ["C", 0.3333, 0.1667, 0.1699], ["C", 0.5, 0.5, 0.1699], ["C", 0.6667, 0.8333, 0.1699], ["C", 0.5, 1.0, 0.1699], ["C", 0.6667, 0.3333, 0.1699], ["C", 0.8333, 0.6667, 0.1699], ["C", 0.8333, 0.1667, 0.1699], ["Si", 1.0, 0.5, 0.2093], ["Si", 0.1667, 0.8333, 0.2093], ["Si", 0.0, 0.0, 0.2093], ["Si", 0.1667, 0.3333, 0.2093], ["Si", 0.3333, 0.6667, 0.2093], ["Si", 0.3333, 0.1667, 0.2093], ["Si", 0.5, 0.5, 0.2093], ["Si", 0.6667, 0.8333, 0.2093], ["Si", 0.5, 1.0, 0.2093], ["Si", 0.6667, 0.3333, 0.2093], ["Si", 0.8333, 0.6667, 0.2093], ["Si", 0.8333, 0.1667, 0.2093], ["C", 0.1667, 0.6667, 0.2224], ["C", 0.3333, 0.0, 0.2224], ["C", 0.1667, 0.1667, 0.2224], ["C", 0.3333, 0.5, 0.2224], ["C", 0.5, 0.8333, 0.2224], ["C", 0.5, 0.3333, 0.2224], ["C", 0.6667, 0.6667, 0.2224], ["C", 0.8333, 0.0, 0.2224], ["C", 0.6667, 0.1667, 0.2224], ["C", 0.8333, 0.5, 0.2224], ["C", 0.0, 0.8333, 0.2224], ["C", 0.0, 0.3333, 0.2224], ["H", 0.1667, 0.6667, 0.2446], ["H", 0.3333, 0.0, 0.2446], ["H", 0.1667, 0.1667, 0.2446], ["H", 0.3333, 0.5, 0.2446], ["H", 0.5, 0.8333, 0.2446], ["H", 0.5, 0.3333, 0.2446], ["H", 0.6667, 0.6667, 0.2446], ["H", 0.8333, 0.0, 0.2446], ["H", 0.6667, 0.1667, 0.2446], ["H", 0.8333, 0.5, 0.2446], ["H", 0.0, 0.8333, 0.2446], ["H", 0.0, 0.3333, 0.2446], ["O", 0.0073, 0.4966, 0.9665], ["Ga", 0.7313, 0.4063, 0.7476], ["Nb", 0.8157, 0.1206, 0.7536], ["O", 0.1771, 0.3171, 0.9664], ["Nb", 0.0572, 0.0371, 0.8925], ["O", 0.2815, 0.5577, 0.7468], ["Ga", 0.3356, 0.3235, 0.943], ["O", 0.2069, 0.5469, 0.6494], ["O", 0.1825, 0.3379, 0.6033], ["O", 0.023, 0.243, 0.752], ["O", 0.9154, 0.5738, 0.7551], ["O", 0.2893, 0.3249, 0.6489], ["O", 0.1716, 0.165, 0.9233], ["Ga", 0.6639, 0.6657, 0.6335], ["O", 0.5029, 0.8429, 0.6976], ["O", 0.1511, 0.9347, 0.8899], ["O", 0.6863, 0.3295, 0.6031], ["O", 0.3429, 0.8844, 0.9215], ["Ga", 0.6844, 0.4852, 0.9428], ["O", 0.172, 0.8465, 0.9664], ["O", 0.2821, 0.5176, 0.8601], ["Nb", 0.6641, 0.0248, 0.6916], ["O", 0.5763, 0.4185, 0.7595], ["Ga", 0.3376, 0.9927, 0.9514], ["O", 0.31, 0.4622, 0.916], ["O", 0.7018, 0.5209, 0.6506], ["O", 0.5252, 0.6276, 0.7196], ["O", 0.9854, 0.9422, 0.8543], ["O", 0.0724, 0.7662, 0.7048], ["Nb", 0.204, 0.8949, 0.7298], ["O", 0.6883, 0.041, 0.6521], ["O", 0.483, 0.5015, 0.8115], ["Ga", 0.9601, 0.7273, 0.7803], ["O", 0.0382, 0.4663, 0.7097], ["O", 0.9376, 0.6578, 0.8723], ["O", 0.5075, 0.1683, 0.6519], ["O", 0.177, 0.8243, 0.6029], ["O", 0.3136, 0.8093, 0.7393], ["O", 0.0189, 0.7478, 0.8153], ["Ga", 0.815, 0.8219, 0.9462], ["O", 0.9949, 0.006, 0.6028], ["O", 0.196, 0.0466, 0.6585], ["Ga", 0.6659, 0.3567, 0.6788], ["O", 0.4848, 0.5918, 0.6568], ["O", 0.2612, 0.862, 0.8476], ["O", 0.9833, 0.4076, 0.871], ["O", 0.5008, 0.0111, 0.9669], ["O", 0.8529, 0.1783, 0.9656], ["O", 0.3136, 0.0693, 0.7125], ["Nb", 0.4621, 0.7531, 0.7343], ["O", 0.802, 0.1417, 0.6042], ["Nb", 0.2055, 0.7209, 0.633], ["Nb", 0.1521, 0.1418, 0.6315], ["Nb", 0.6358, 0.1555, 0.6276], ["O", 0.0135, 0.6502, 0.6502], ["Nb", 0.146, 0.4012, 0.7279], ["O", 0.9935, 0.2935, 0.9209], ["O", 0.9871, 0.1305, 0.6458], ["O", 0.3194, 0.6568, 0.6038], ["O", 0.6874, 0.3423, 0.9658], ["O", 0.7913, 0.0203, 0.7863], ["O", 0.6765, 0.8335, 0.6037], ["O", 0.4979, 0.4803, 0.9656], ["Ga", 0.9528, 0.5286, 0.8938], ["O", 0.5102, 0.9919, 0.8039], ["O", 0.7542, 0.2528, 0.7567], ["O", 0.4862, 0.7313, 0.9073], ["Nb", 0.1341, 0.3936, 0.8862], ["Ga", 0.4523, 0.4922, 0.6908], ["O", 0.5054, 0.3873, 0.9191], ["Nb", 0.855, 0.5165, 0.63], ["Ga", 0.0158, 0.1679, 0.9458], ["Nb", 0.3223, 0.4935, 0.6305], ["O", 0.5687, 0.5739, 0.8673], ["O", 0.5276, 0.7836, 0.8302], ["Ga", 0.3623, 0.1495, 0.6776], ["O", 0.7705, 0.692, 0.785], ["O", 0.7049, 0.6576, 0.9213], ["Ga", 0.8224, 0.9814, 0.628], ["O", 0.9912, 0.5112, 0.6028], ["O", 0.5655, 0.0601, 0.8632], ["O", 0.8948, 0.9521, 0.9157], ["O", 0.2984, 0.1527, 0.6033], ["O", 0.3308, 0.8546, 0.6539], ["O", 0.8258, 0.6644, 0.9656], ["O", 0.7818, 0.8308, 0.6516], ["Nb", 0.3219, 0.7071, 0.9269], ["O", 0.8134, 0.6418, 0.6039], ["O", 0.6284, 0.1699, 0.6986], ["Nb", 0.4568, 0.9246, 0.8409], ["Nb", 0.5222, 0.5686, 0.9039], ["O", 0.2603, 0.3791, 0.7026], ["Ga", 0.599, 0.8902, 0.7942], ["Nb", 0.5799, 0.5711, 0.7793], ["O", 0.0909, 0.8863, 0.7597], ["Nb", 0.0611, 0.8188, 0.8524], ["O", 0.505, 0.0202, 0.6024], ["O", 0.3327, 0.6714, 0.9648], ["O", 0.4894, 0.3412, 0.6887], ["O", 0.8175, 0.4443, 0.9206], ["O", 0.3411, 0.1637, 0.965], ["O", 0.8262, 0.0727, 0.7137], ["Ga", 0.962, 0.5824, 0.7161], ["O", 0.9817, 0.996, 0.9661], ["O", 0.7919, 0.3402, 0.6516], ["O", 0.673, 0.8311, 0.9656], ["O", 0.1457, 0.5926, 0.9077], ["Ga", 0.8779, 0.3461, 0.9452], ["O", 0.6086, 0.9419, 0.7466], ["O", 0.7682, 0.4634, 0.7098], ["Ga", 0.4525, 0.5925, 0.8419], ["O", 0.5005, 0.5299, 0.6051], ["O", 0.1075, 0.219, 0.8729], ["O", 0.5223, 0.7172, 0.7731]]}, "definitions": "The barrier for holes is the channel's valence edge less the insulator's, and that for electrons is the insulator's conduction edge less the channel's. By our own rule, the glass's valence edge passes over one filled level for every 20 anions, which in oxides usually puts it 0.2 to 0.7 eV under the highest, and with nitrogen can put it further. Its conduction edge passes over up to as many empty levels that are spread over fewer than ten atoms.", "run_times": ["r²SCAN and HSE06 on the channel's crystal (8 atoms): 8 s on 16 vCPUs (Intel Xeon).", "melt, quench and vibrations of the glass with PET-MAD, 6 runs (108 atoms): 2,127 to 2,762 s each on 4 vCPUs (AMD EPYC).", "r²SCAN relaxation of the glass in the DFT code, 6 runs (108 atoms): 172 to 820 s each on 16 vCPUs (AMD EPYC, Intel Xeon).", "levels of the glass in the DFT code, once with HSE06 and twice with dielectric-dependent PBE0, 6 runs (108 atoms): 312 to 695 s each on 16 vCPUs (AMD EPYC, Intel Xeon).", "melt and quench of the insulator on the channel with PET-MAD, 10 runs (282 atoms): 918 to 2,003 s each on 16 vCPUs (AMD EPYC, Intel Xeon).", "r²SCAN relaxation of the stack in the DFT code, 10 runs (378 atoms): 233 to 570 s each on 16 vCPUs (AMD EPYC, Intel Xeon)."]}